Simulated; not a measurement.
{"reaction": "[Pb(H₂O)₆]²⁺ + C₃H₂O₄²⁻ ⇌ [Pb(C₃H₂O₄)(H₂O)₃] + 3 H₂O", "what": "Binding of C₃H₂O₄²⁻, to give Pb(II) with 1 × malonate, at a net charge of 0", "ligand": {"name": "malonate", "as_a_neutral_molecule": "C₃H₄O₄", "SMILES_without_its_movable_protons,_and_with_its_donors_numbered": "[O-:1]C(=[O:2])CC([O-:3])=[O:4]"}, "about": "An equilibrium in water at 25 °C and infinite dilution, of the sort that decides what wet etches, cleans and polishes dissolve and keep in solution. A complex here has one central atom, and is given in its lowest form found, with whatever number of bound waters that has. Ions and ligands are crossed to fill series, so many of these species would really precipitate, polymerise or react further, or form too slowly to be seen, and none of that is considered.", "series": ["Binding of C₃H₂O₄²⁻, to give M(II) with 1 × malonate, at a net charge of 0", "Binding of L, with a charge of −2, to give Pb(II) with 1 × L, at a net charge of 0", "Binding of C₃H₂O₄²⁻, to give Pb(II) with n × malonate, at a net charge of +2 − 2n"], "method": {"solvent": "There are two models of the water, both inside a continuum. The fuller one gives each solute 12 explicit outer waters, beyond any that are bound to its centre. The other has no outer waters. The continuum has no hydrogen bonds, and hydrates small or highly charged ions too weakly, so without outer waters a reaction that neutralises charge is often too favourable by many powers of ten.", "structures": "The learned potential OrbMol-v2, with a cheap continuum and corrections from DFT, searched the number of bound waters, the donors, the protons' places, the shape and the conformation. The lowest forms were then relaxed in B3LYP-D4 by PySCF, in C-PCM water with SMD's radii, with def2-SVP on H to F, def2-TZVP on heavier atoms (less the main groups' f functions), and diffuse functions on N, chalcogens and halogens. They were ranked by their free energy in ωB97M-V, the main method, less 8 kJ/mol for each bound water, which is our estimate of its gain from outer waters. The lowest was given outer waters, as were any close second and any likely form with one or two more bound waters, which may last only among outer ones. The lowest of those was then taken, by that method and the potential's vibrations, or by DFT's own where those were in doubt. It's used in every method. The model with no outer waters uses the form from which that cluster was begun, which needn't be its own lowest. Except under its clusters, a species is described below as it is with no outer waters.", "outer_waters": "The learned potential searched about 250 arrangements of the outer waters on that form, and B3LYP-D4 relaxed the whole of the likeliest cluster in which the solute keeps its protons and ligands. Its vibrations are from one-sided differences of DFT's forces, less the potential's estimate of their anharmonic error. A solute X has the chemical potential of X(H₂O)₁₂, less that of (H₂O)₁₂ at a twelfth of the liquid's concentration. One minimum so stands for the liquid's many arrangements. Bound waters may come off as it relaxes, which leaves more than 12 outer ones, and those further ones are subtracted at water's own chemical potential. The solute's conformation isn't searched again among the waters, so it may keep an inner hydrogen bond that they would really open. A free ligand, or an ion with only water's ligands, usually has the mean of two or three independent searches. Any CCSD(T) value with outer waters is ωB97M-V's, plus what CCSD(T) changes in the reaction without them, in which each proton is for this counted as H₃O⁺ less H₂O. There is none if a species has another form among the waters.", "free_energies": "All methods share the terms for nuclear motion: a rigid rotor with B3LYP-D4's unscaled harmonic vibrations, from differences of its forces, with Grimme's free-rotor entropy for modes under about 100 cm⁻¹. Small imaginary wavenumbers, which waters' nearly free turns often give, count as real. The terms include the spin's multiplicity and the symmetry number, which for a complex and its clusters is that of its donors on the nearest ideal polyhedron, halved if it's chiral and its ligand isn't. A linear complex has the whole molecule's, if that is larger. Other forms, conformers and orbital degeneracy aren't counted. Solutes are at 1 mol/L, and water is the pure liquid.", "energies": "Final energies are single points by PySCF, in the def2-TZVPD basis with density fitting, in SMD's continuum of water at 25 °C, with SMD18's radii for Br and I and at least 2 Å for each metal. Elements past Kr have def2's scalar-relativistic core potentials, and there is no other relativity, no spin–orbit coupling and no counterpoise correction. The second continuum is C-PCM, with 1.2 times the van der Waals radii (1.32 Å for H, and at least 2.4 Å for metals) and no surface tensions. The values in a vacuum are on the same structures. There most ions with two or more negative charges don't bind their last electrons, which only the basis holds in. CCSD(T) is a composite estimate of its basis limit in a vacuum, with ωB97M-V's solvation energy added: Hartree–Fock in quadruple zeta, MP2's correlation extrapolated from triple and quadruple zeta (both by PySCF), and Psi4's DLPNO-CCSD(T) less its local MP2 in triple zeta, with its normal cut-offs, but for a tight one on pairs and looser ones on triples. The bases are jun-cc-pV(n+d)Z for H, B to F and Al to Cl, cc-pwCVnZ for the d block, and aug-cc-pwCVnZ less its highest diffuse shell for the heavier p block, with core potentials from Cu on. The d block's outer cores and the heavier p block's d shells are correlated, and other cores are frozen. On 14 small reactions of ours, the local approximation was 0.014 eV (0.6% of their mean size) from canonical CCSD(T) on average, and at most 0.04 eV (3%), and bound every complex a little too weakly.", "water": "With outer waters, a water molecule's chemical potential is the step from (H₂O)₁₂ to (H₂O)₁₃, by the means of about 16 searches of each. Without them, it's that of one molecule in the continuum, at 55.34 mol/L.", "properties": "Charges, spins and Wiberg's bond orders are of ωB97M-V's orbitals in SMD, in intrinsic atomic orbitals that are built on the free atoms' Hartree–Fock orbitals. The frontier levels are that calculation's too, where the lowest empty one is often a diffuse state, and the dipole is about the centre of mass.", "tests": "Of 464 species that were searched again with twice the starts, 13 came out over 14 kJ/mol lower with outer waters, which is 2.5 powers of ten in a constant, and 13 as much higher. The largest fall was 25 kJ/mol. Of 925 searches of outer waters on ions that had several, 1 ended over 25 kJ/mol above their middle one, or the lower of two. Such a stray is left out, but wouldn't be noticed in a complex with a ligand, which nearly always has only one. In 189 reactions with no outer waters, ωB97M-V/def2-QZVPPD was 2.9 kJ/mol from the main method on average (4.2% of their free energies' mean size). In 189 reactions with no outer waters, ωB97M-V by Psi4 was 0.9 kJ/mol from the main method on average (1.3% of their free energies' mean size).", "runs": "The runs below include those on rival forms, whose warnings needn't apply to the forms that are used."}, "results": [{"model": "with 12 outer waters", "equation": "[Pb(H₂O)₆]²⁺ + C₃H₂O₄²⁻ ⇌ [Pb(C₃H₂O₄)(H₂O)₃] + 3 H₂O", "known_error": "Against 553 binding constants that were measured, or follow from measured constants, ωB97M-V's values with 12 outer waters were 2.5 powers of ten off on average (50% of their mean size), with a mean error of +1.8. The other methods' average misses were: PBE0-D3(BJ) 3.3, r²SCAN-D4 2.9, CCSD(T) 2.5 (on 131). Between like-charged cases that differ only in the ion or the ligand, the 2741 changes were off by 67% of their measured mean size, and 92% of the 1754 of a power of ten or more had the right sign. Within one oxidation state, the 2708 changes were off by 67% of their measured mean size, and 92% of the 1736 of a power of ten or more had the right sign. The check of ωB97M-V, whose marks were 2 powers of ten, 50% and 85%, was missed. For the 172 with a ligand that we class, like this one, as binding by two donors, the mean error was +2.3, with a standard deviation of 1.8. For the 77 with this case's charges, the mean error was +2.1, with a standard deviation of 2.1. For the 24 with this ion, the mean error was +0.6, with a standard deviation of 2.6. For the 6 with this ligand, the mean error was +1.2, with a standard deviation of 2.1.", "scatter": "Independent searches of one solute's outer waters scatter by about 6 kJ/mol, which here is a standard deviation of about 1.4 in the value.", "log₁₀ K of binding": {"ωB97M-V": 5.6, "PBE0-D3(BJ)": 7.6, "r²SCAN-D4": 6.9}, "agreement": "The 3 methods agree in sign, and span 2.0, or 36% of ωB97M-V's value. They share the structures and the model of the water, whose errors aren't in that spread."}, {"model": "with no outer waters", "equation": "[Pb(H₂O)₆]²⁺ + C₃H₂O₄²⁻ ⇌ [Pb(C₃H₂O₄)(H₂O)₃] + 3 H₂O", "known_error": "Against 553 binding constants that were measured, or follow from measured constants, ωB97M-V's values with no outer waters were 9.3 powers of ten off on average (185% of their mean size), with a mean error of +9.3. The other methods' average misses were: PBE0-D3(BJ) 10.0, r²SCAN-D4 10.1, LC-ωPBE-D3(BJ) 10.4, CCSD(T) 9.1 (on 188). Between like-charged cases that differ only in the ion or the ligand, the 2741 changes were off by 121% of their measured mean size, and 93% of the 1754 of a power of ten or more had the right sign. Within one oxidation state, the 2708 changes were off by 120% of their measured mean size, and 93% of the 1736 of a power of ten or more had the right sign. The check of ωB97M-V, whose marks were 2 powers of ten, 50% and 85%, was missed. For the 172 with a ligand that we class, like this one, as binding by two donors, the mean error was +9.8, with a standard deviation of 4.6. For the 77 with this case's charges, the mean error was +10.2, with a standard deviation of 3.4. For the 24 with this ion, the mean error was +7.2, with a standard deviation of 5.2. For the 6 with this ligand, the mean error was +11.8, with a standard deviation of 3.9.", "log₁₀ K of binding": {"ωB97M-V": 12.2, "PBE0-D3(BJ)": 13.3, "r²SCAN-D4": 13.1, "LC-ωPBE-D3(BJ)": 12.9, "CCSD(T)": 13.3}, "agreement": "The 5 methods agree in sign, and span 1.1, or 9% of ωB97M-V's value. They share the structures and the model of the water, whose errors aren't in that spread.", "in_another_continuum": {"ωB97M-V in C-PCM": 18.1}}], "free_energy's_parts_kJ_per_mol": {"ωB97M-V energy in a vacuum": -1581.2, "ωB97M-V SMD solvation": 1518.6, "B3LYP-D4 nuclear motion, with spin and symmetry": -6.9, "total with no outer waters": -69.5, "ωB97M-V change to the model with outer waters": 37.5, "total with 12 outer waters": -32.0}, "species": [{"species": "[Pb(H₂O)₆]²⁺", "spin": "singlet", "coordination_number": 6, "shape": "distorted pentagonal pyramidal", "bonds_to_the_centre": [{"donor": "H₂O", "B3LYP-D4_lengths_Å": [2.496, 2.624, 2.641, 2.651, 2.682, 2.748], "ωB97M-V_bond_orders": [0.26, 0.2, 0.2, 0.19, 0.18, 0.15]}], "ωB97M-V_charges_e": {"Pb": 1.35, "H₂O, on average": 0.11}, "most_positive_proton": {"on": "O", "ωB97M-V_charge_e": 0.43, "B3LYP-D4_bond_length_Å": 0.972}, "ωB97M-V_levels_eV": {"highest filled": -10.929, "lowest empty": 0.47}, "ωB97M-V_dipole_D": 7.43, "ωB97M-V_SMD_solvation_energy_kJ_per_mol": -942.1, "CCSD_T1_diagnostic": 0.0107, "B3LYP-D4_zero_point_energy_kJ_per_mol": 370.8, "symmetry_number": 5, "searched": {"relaxations by the learned potential": 264, "constitutions ranked by DFT": 13, "forms that DFT began to relax": 8}, "other_forms": [{"form": "[Pb(H₂O)₅]²⁺", "spin": "singlet", "shape": "square pyramidal", "donors": {"H₂O": 5}, "free_energy_above_it_with_no_outer_waters_kJ_per_mol": {"ωB97M-V": -4.6, "PBE0-D3(BJ)": -6.3, "r²SCAN-D4": -2.1, "LC-ωPBE-D3(BJ)": -7.9}}, {"form": "[Pb(H₂O)₄]²⁺", "spin": "singlet", "shape": "seesaw", "donors": {"H₂O": 4}, "free_energy_above_it_with_no_outer_waters_kJ_per_mol": {"ωB97M-V": -4.3, "PBE0-D3(BJ)": -5.6, "r²SCAN-D4": 0.9, "LC-ωPBE-D3(BJ)": -10.1}}, {"form": "[Pb(H₂O)₃]²⁺", "spin": "singlet", "shape": "trigonal pyramidal", "donors": {"H₂O": 3}, "free_energy_above_it_with_no_outer_waters_kJ_per_mol": {"ωB97M-V": -1.7, "PBE0-D3(BJ)": -2.8, "r²SCAN-D4": 7.3, "LC-ωPBE-D3(BJ)": -9.8}}], "forms_compared_with_outer_waters": {"about": "Each is from its own search, and as DFT left it. Their free energies are by ωB97M-V and the learned potential's vibrations, and are unsure by about 10 kJ/mol. ", "forms": [{"form": "[Pb(H₂O)₆]²⁺", "spin": "singlet", "shape": "pentagonal pyramidal", "donors": {"H₂O": 6}, "free_energy_kJ_per_mol": 0}, {"form": "[Pb(H₂O)₅]²⁺", "spin": "singlet", "shape": "square pyramidal", "donors": {"H₂O": 5}, "free_energy_kJ_per_mol": 2}, {"form": "[Pb(H₂O)₇]²⁺", "spin": "singlet", "shape": "pentagonal bipyramidal", "donors": {"H₂O": 7}, "free_energy_kJ_per_mol": 9}]}, "its_clusters_with_outer_waters": [{"hydrogen_bonds_given_to_the_outer_waters": 11, "hydrogen_bonds_taken_from_them": 6, "ωB97M-V_charge_on_them_e": 0.38, "B3LYP-D4_bonds_to_the_centre_Å": {"H₂O": [2.484, 2.65, 2.679, 2.708, 2.711, 2.745]}, "ωB97M-V_chemical_potential_less_that_with_no_outer_waters_kJ_per_mol": 3.3}, {"its_form_in_this_cluster": {"form": "[Pb(H₂O)₅]²⁺", "spin": "singlet", "shape": "square pyramidal", "donors": {"H₂O": 5}}, "hydrogen_bonds_given_to_the_outer_waters": 10, "hydrogen_bonds_taken_from_them": 4, "ωB97M-V_charge_on_them_e": 0.47, "B3LYP-D4_bonds_to_the_centre_Å": {"H₂O": [2.477, 2.546, 2.612, 2.627, 2.678]}, "ωB97M-V_chemical_potential_less_that_with_no_outer_waters_kJ_per_mol": 5.2}]}, {"species": "C₃H₂O₄²⁻", "spin": "singlet", "ωB97M-V_most_negative_donor's_charge_e": -0.79, "ωB97M-V_levels_eV": {"highest filled": -9.178, "lowest empty": 1.145}, "ωB97M-V_dipole_D": 4.65, "ωB97M-V_SMD_solvation_energy_kJ_per_mol": -908.0, "CCSD_T1_diagnostic": 0.0183, "B3LYP-D4_zero_point_energy_kJ_per_mol": 134.9, "symmetry_number": 1, "searched": {"relaxations by the learned potential": 176, "constitutions ranked by DFT": 1, "forms that DFT began to relax": 2}, "its_clusters_with_outer_waters": [{"hydrogen_bonds_given_to_the_outer_waters": 0, "hydrogen_bonds_taken_from_them": 9, "ωB97M-V_charge_on_them_e": -0.65, "ωB97M-V_chemical_potential_less_that_with_no_outer_waters_kJ_per_mol": -29.5}, {"hydrogen_bonds_given_to_the_outer_waters": 0, "hydrogen_bonds_taken_from_them": 9, "ωB97M-V_charge_on_them_e": -0.65, "ωB97M-V_chemical_potential_less_that_with_no_outer_waters_kJ_per_mol": -34.2}, {"hydrogen_bonds_given_to_the_outer_waters": 0, "hydrogen_bonds_taken_from_them": 9, "ωB97M-V_charge_on_them_e": -0.63, "ωB97M-V_chemical_potential_less_that_with_no_outer_waters_kJ_per_mol": -34.3}]}, {"species": "[Pb(C₃H₂O₄)(H₂O)₃]", "spin": "singlet", "coordination_number": 4, "shape": "distorted seesaw", "bonds_to_the_centre": [{"donor": "carboxyl O of C₃H₂O₄", "B3LYP-D4_lengths_Å": [2.365], "ωB97M-V_bond_orders": [0.36]}, {"donor": "H₂O", "B3LYP-D4_lengths_Å": [2.479, 2.592, 2.598], "ωB97M-V_bond_orders": [0.29, 0.23, 0.22]}], "ωB97M-V_charges_e": {"Pb": 1.37, "C₃H₂O₄": -1.52, "H₂O, on average": 0.05}, "most_positive_proton": {"on": "O", "ωB97M-V_charge_e": 0.417, "B3LYP-D4_bond_length_Å": 0.971}, "ωB97M-V_levels_eV": {"highest filled": -9.754, "lowest empty": 0.634}, "ωB97M-V_dipole_D": 19.67, "ωB97M-V_SMD_solvation_energy_kJ_per_mol": -239.1, "CCSD_T1_diagnostic": 0.0161, "B3LYP-D4_zero_point_energy_kJ_per_mol": 335.2, "symmetry_number": 1, "searched": {"relaxations by the learned potential": 660, "constitutions ranked by DFT": 89, "forms that DFT began to relax": 17}, "other_forms": [{"form": "[Pb(C₃H₂O₄)(H₂O)₂]", "spin": "singlet", "shape": "seesaw", "donors": {"carboxyl O of C₃H₂O₄": 2, "H₂O": 2}, "free_energy_above_it_with_no_outer_waters_kJ_per_mol": {"ωB97M-V": -11.4, "PBE0-D3(BJ)": -9.0, "r²SCAN-D4": -4.5, "LC-ωPBE-D3(BJ)": -16.7}}, {"form": "[Pb(C₃H₂O₄)(H₂O)]", "spin": "singlet", "shape": "trigonal pyramidal", "donors": {"carboxyl O of C₃H₂O₄": 2, "H₂O": 1}, "free_energy_above_it_with_no_outer_waters_kJ_per_mol": {"ωB97M-V": -13.7, "PBE0-D3(BJ)": -12.3, "r²SCAN-D4": -4.5, "LC-ωPBE-D3(BJ)": -21.4}}], "B3LYP-D4_harmonic_wavenumbers_cm⁻¹": "17 69 78 89 94 110 129 164 166 178 201 217 220 247 261 361 372 407 420 456 476 504 582 588 626 696 803 824 923 927 952 970 994 1177 1272 1342 1404 1434 1560 1576 1591 1600 1613 3070 3134 3157 3188 3408 3792 3800 3800", "B3LYP-D4_atoms_Å": "Pb 0.000 0.000 0.000; O 0.275 2.324 0.341; C 1.386 2.955 0.209; O 2.462 2.591 0.736; C 1.358 4.185 -0.676; C 1.333 3.870 -2.186; O 1.247 2.656 -2.570; O 1.388 4.848 -2.961; H 0.451 4.771 -0.461; H 2.229 4.825 -0.478; O 2.046 0.087 1.588; O -1.021 1.159 -2.089; O 1.884 0.269 -1.588; H 1.771 1.197 -1.944; H 2.760 -0.502 1.296; H -0.293 1.773 -2.354; H 2.732 0.267 -1.114; H 2.345 1.013 1.363; H -1.123 0.545 -2.834", "forms_compared_with_outer_waters": {"about": "Each is from its own search, and as DFT left it. Their free energies are by ωB97M-V and the learned potential's vibrations, and are unsure by about 10 kJ/mol. ", "forms": [{"form": "[Pb(C₃H₂O₄)(H₂O)₃]", "spin": "singlet", "shape": "seesaw", "donors": {"carboxyl O of C₃H₂O₄": 1, "H₂O": 3}, "free_energy_kJ_per_mol": 0}, {"form": "[Pb(C₃H₂O₄)(H₂O)₂]", "spin": "singlet", "shape": "seesaw", "donors": {"carboxyl O of C₃H₂O₄": 2, "H₂O": 2}, "free_energy_kJ_per_mol": 15}, {"form": "[Pb(C₃H₂O₄)(H₂O)₄]", "spin": "singlet", "shape": "square pyramidal", "donors": {"carboxyl O of C₃H₂O₄": 1, "H₂O": 4}, "free_energy_kJ_per_mol": 20}]}, "its_clusters_with_outer_waters": [{"hydrogen_bonds_given_to_the_outer_waters": 4, "hydrogen_bonds_taken_from_them": 7, "ωB97M-V_charge_on_them_e": -0.07, "B3LYP-D4_bonds_to_the_centre_Å": {"carboxyl O of C₃H₂O₄": [2.4], "H₂O": [2.432, 2.573, 2.594]}, "ωB97M-V_chemical_potential_less_that_with_no_outer_waters_kJ_per_mol": -18.0}], "the_first_cluster's_B3LYP-D4_atoms_Å": "Pb 0.000 0.000 0.000; O 0.469 2.305 0.479; C 1.518 2.946 0.120; O 2.678 2.477 0.186; C 1.327 4.334 -0.467; C 1.524 4.288 -1.987; O 1.018 3.297 -2.609; O 2.155 5.214 -2.544; H 0.305 4.691 -0.273; H 2.046 5.035 -0.027; O 2.460 -0.183 0.730; O -2.134 0.962 -1.118; O 0.913 0.640 -2.161; H 0.901 1.628 -2.272; H 2.958 -0.776 0.114; H -1.974 1.674 -1.797; H 1.859 0.376 -2.361; H 2.736 0.746 0.536; H -2.479 0.187 -1.627; O -1.377 1.664 -5.344; H -1.172 0.766 -4.972; H -2.012 1.527 -6.062; O -1.714 2.951 -2.895; H -0.768 3.160 -2.733; H -1.714 2.553 -3.794; O -2.840 -1.224 -2.650; H -2.733 -2.055 -2.162; H -2.034 -1.151 -3.218; O -0.616 -0.602 -4.088; H -0.063 -0.158 -3.401; H 0.028 -1.079 -4.668; O 4.027 3.975 -4.122; H 3.306 4.497 -3.695; H 3.568 3.409 -4.762; O -2.167 3.064 0.856; H -1.195 2.957 0.758; H -2.505 2.351 0.284; O 2.847 0.582 -5.504; H 3.526 0.790 -6.163; H 2.259 1.390 -5.445; O 1.283 -1.660 -5.756; H 1.785 -2.405 -5.392; H 1.902 -0.890 -5.717; O 1.226 2.706 -5.264; H 0.314 2.382 -5.433; H 1.207 2.995 -4.318; O 3.415 0.090 -2.872; H 3.327 0.222 -3.846; H 3.891 0.894 -2.531; O 4.552 2.345 -1.898; H 4.374 2.962 -2.646; H 3.895 2.559 -1.201; O 3.764 -1.855 -1.025; H 3.668 -1.266 -1.813; H 3.219 -2.632 -1.218"}], "run_times": ["a search by a learned potential (OrbMol-v2, with a cheap continuum), with single points by B3LYP-D4 in C-PCM water in PySCF, 3 runs (3 to 25 atoms): 18 to 259 s each on 8 vCPUs (AMD EPYC).", "relaxation of the likeliest forms by B3LYP-D4 in C-PCM water, in PySCF, 5 runs (13 to 22 atoms): 141 to 524 s each on 8 vCPUs (AMD EPYC, Intel Xeon).", "a search by a learned potential (OrbMol-v2, with a cheap continuum), with single points and forces by B3LYP-D4 in C-PCM water in PySCF (22 atoms): 365 s on 8 vCPUs (AMD EPYC).", "relaxation of the likeliest forms by B3LYP-D4 in C-PCM water, in PySCF, 2 runs (3 to 9 atoms): 17 to 71 s each on 4 vCPUs (AMD EPYC).", "vibrations by B3LYP-D4 in C-PCM water, in PySCF, 5 runs (3 to 13 atoms): 5 to 364 s each on 4 vCPUs (AMD EPYC, Intel Xeon).", "def2-TZVPD single points in PySCF, in four functionals in SMD water, and in ωB97M-V also in C-PCM and a vacuum, 17 runs (3 to 22 atoms): 11 to 820 s each on 4 vCPUs (AMD EPYC, Intel Xeon).", "vibrations by B3LYP-D4 in C-PCM water, in PySCF, 5 runs (13 to 19 atoms): 166 to 402 s each on 16 vCPUs (AMD EPYC, Intel Xeon).", "a search for forms with more bound waters by a learned potential (OrbMol-v2, with a cheap continuum), with single points by B3LYP-D4 in C-PCM water in PySCF, 2 runs (22 to 25 atoms): 85 to 133 s each on 8 vCPUs (AMD EPYC).", "a search of outer waters by a learned potential (OrbMol-v2, with a cheap continuum), 12 runs (45 to 61 atoms): 512 to 1,205 s each on 32 vCPUs (AMD EPYC, Intel Xeon).", "relaxation with outer waters by B3LYP-D4 in C-PCM water, in PySCF, 11 runs (45 to 58 atoms): 666 to 1,515 s each on 16 vCPUs (AMD EPYC, Intel Xeon).", "def2-TZVPD single points in PySCF, in three functionals in SMD water, 7 runs (45 to 55 atoms): 601 to 994 s each on 16 vCPUs (AMD EPYC, Intel Xeon).", "def2-TZVPD single points in PySCF, in three functionals in SMD water, 5 runs (52 to 61 atoms): 545 to 1,292 s each on 32 vCPUs (AMD EPYC, Intel Xeon).", "vibrations with outer waters by B3LYP-D4 in C-PCM water, in PySCF, 9 runs (45 to 55 atoms): 1,426 to 3,768 s each on 32 vCPUs (AMD EPYC, Intel Xeon).", "a search by a learned potential (OrbMol-v2, with a cheap continuum), with single points by B3LYP-D4 in C-PCM water in PySCF (22 atoms): 338 s on 16 vCPUs (AMD EPYC).", "a search by a learned potential (OrbMol-v2, with a cheap continuum), with single points and forces by B3LYP-D4 in C-PCM water in PySCF, 2 runs (22 to 28 atoms): 583 to 741 s each on 16 vCPUs (AMD EPYC).", "relaxation of the likeliest forms by B3LYP-D4 in C-PCM water, in PySCF (28 atoms): 674 s on 16 vCPUs (AMD EPYC).", "def2-TZVPD single points in PySCF, in four functionals in SMD water, and in ωB97M-V also in C-PCM and a vacuum (25 atoms): 705 s on 8 vCPUs (AMD EPYC).", "relaxation with outer waters by B3LYP-D4 in C-PCM water, in PySCF (61 atoms): 849 s on 32 vCPUs (AMD EPYC)."]}